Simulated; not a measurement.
{"formula": "Cu5AuZn6", "space_group": "Cmmm", "property": "relaxed structure and formation energy", "method": {"name": "r²SCAN", "program": "dft", "known_error": "On alloys and other crystals with few anions or none in our tests, it missed measured formation enthalpies by 0.05 eV per atom and volumes by 1.5% on average. Its competing phases and elements may have used any of our builds. Put on one zero, their energies agreed within 0.13 meV per atom in nine of ten, but about one magnetic run in fifty ended in another state."}, "notes": ["DFT took every step of the relaxation. No distortion of lower symmetry was looked for, except any that an order of spins or orbitals brings, so the crystal may be unstable against one.", "The values with spin–orbit coupling rest on a further run, with no atom moved. All the others leave it out.", "The hull is built from a list of measured and predicted phases of these elements, in the same method. Most of those were relaxed by a learned potential and then loosely by DFT, which in a few left the potential's cell as it was.", "In our tests the cohesive energies of 22 transition metals missed by 0.4 eV per atom on average, and a compound carries its elements' errors in proportion.", "The states at the Fermi level are averaged over about 0.1 eV.", "A label such as Cu1 counts that element's sites, in the structure's order.", "The formation energy is relative to fcc Cu, fcc Au and hcp Zn.", "Our list of phases has no other structure of this formula, so none was compared."], "structure": {"cell": {"a": 3.884, "b": 11.685, "c": 6.887}, "sites": [["Cu", "2a", 0, 0, 0], ["Cu", "4i", 0, 0.3338, 0], ["Cu", "4j", 0, 0.3284, 0.5], ["Au", "2d", 0, 0, 0.5], ["Zn", "4l", 0, 0.5, 0.2365], ["Zn", "8n", 0, 0.1704, 0.2424]], "relaxed_in": "r²SCAN", "before_relaxation": {"source": "a calculated one from the Alexandria database", "space_group": "C2/m", "cell": {"a": 4.018, "b": 12.094, "c": 6.736, "beta": 91.08}, "sites": [["Cu", "2a", 0, 0, 0], ["Cu", "4g", 0, 0.3344, 0], ["Cu", "4h", 0, 0.3293, 0.5], ["Au", "2c", 0, 0, 0.5], ["Zn", "4i", 0.4997, 0, 0.2366], ["Zn", "8j", 0.0015, 0.1708, 0.2418]]}}, "values": {"formation_energy_eV_per_atom": -0.119, "energy_above_hull_meV_per_atom": 11, "cohesive_energy_eV_per_atom": 2.76, "band_gap_eV": 0.0, "states_at_fermi_level_per_eV_per_atom": 0.24, "unenhanced_sommerfeld_coefficient_mJ_per_K2_per_mol_of_atoms": 0.56, "density_g_per_cm3": 9.64, "volume_Å3_per_atom": 13.02, "magnetic_order": "none", "formation_energy_with_spin_orbit_eV_per_atom": -0.123, "band_gap_with_spin_orbit_eV": 0.0, "states_at_fermi_level_with_spin_orbit_per_eV_per_atom": 0.24, "dimensions_of_bonding": 3, "is_polar": false, "nearest_neighbours_Å": {"Cu–Zn": 2.53, "Au–Zn": 2.66}, "neighbours": {"Cu1": "8 Zn (4 at 2.53 and 4 at 2.60 Å) and 4 Cu at 2.75 Å [cuboctahedron]", "Cu2": "8 Zn (2 at 2.53, 2 at 2.54 and 4 at 2.56 Å) and 4 Cu (2 at 2.75 and 2 at 2.76 Å) [cuboctahedron]", "Cu3": "8 Zn (2 at 2.56, 4 at 2.63 and 2 at 2.70 Å), 2 Cu at 2.67 Å and 2 Au at 2.79 Å [cuboctahedron]", "Au": "8 Zn (4 at 2.66 and 4 at 2.67 Å) and 4 Cu at 2.79 Å [cuboctahedron]", "Zn1": "6 Cu (4 at 2.53 and 2 at 2.70 Å), 2 Au at 2.66 Å and 4 Zn at 2.78 Å [cuboctahedron]", "Zn2": "7 Cu at 2.54 to 2.63 Å, 1 Au at 2.67 Å and 4 Zn (2 at 2.69 and 2 at 2.78 Å) [cuboctahedron]"}, "shortest_distances_of_other_pairs_Å": {"Au–Au": 3.88}, "lowest_mixture_of_other_formulas": [{"formula": "Cu5Zn8", "space_group": "I-43m", "share_of_atoms": 0.456, "formation_energy_eV_per_atom": -0.126, "structure_is_from": "the Materials Project"}, {"formula": "CuAuZn2", "space_group": "I-4m2", "share_of_atoms": 0.333, "formation_energy_eV_per_atom": -0.172, "structure_is_from": "Alexandria"}, {"formula": "Cu3Zn", "space_group": "Pm-3m", "share_of_atoms": 0.21, "formation_energy_eV_per_atom": -0.076, "structure_is_by_analogy": true}], "energy_above_that_mixture_meV_per_atom": 11}, "notes_on_the_results": {"notes": ["The crystal's relaxation began in space group C2/m with 12 atoms in the primitive cell, and ended within 0.03 Å of the higher symmetry of space group Cmmm.", "The CuAuZn₂ in the mixture lies 15 meV per atom below a measured form, which is in space group Fm-3m (COD 1510118).", "No lower state came from starting with parallel spins."]}, "run_times": {"relaxation_and_ground_state": ["The learned potential PET-MAD, first guess at the structure, which DFT may not use (12 atoms): 11 s on 4 vCPUs (AMD EPYC).", "r²SCAN single point, 7 runs (12 atoms): from 9 s (216 k-points, light settings) to 18 s (540 k-points) on 4 vCPUs (AMD EPYC), summing to 94 s.", "r²SCAN single point, 2 runs (12 atoms, 192 k-points, spin-polarised, light settings): 7 to 8 s each on 16 vCPUs (AMD EPYC).", "r²SCAN relaxation, 5 runs (12 atoms): from 7 s (96 k-points, 4 steps) to 22 s (240 k-points, 9 steps) on 16 vCPUs, summing to 74 s.", "r²SCAN single point with band energies (12 atoms, 300 k-points, bands at 244 k-points): 12 s on 16 vCPUs (AMD EPYC).", "r²SCAN single point with density of states (12 atoms, 144 k-points, 1,152-point k-mesh for the density of states): 11 s on 16 vCPUs (AMD EPYC).", "r²SCAN+SOC single point with density of states (12 atoms, 144 k-points, 1,152-point k-mesh for the density of states): 34 s on 16 vCPUs (AMD EPYC).", "Together these used 46 vCPU-minutes."]}}